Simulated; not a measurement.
{"formula": "ZrTi2Sb3", "space_group": "Pmc2_1", "property": "plasma frequency and Fermi velocity", "method": {"name": "r²SCAN", "program": "The DFT code and BoltzTraP2 26.3.1", "known_error": "In our tests on 28 metals, its plasma frequencies missed the measured ones by 13% in the median and were mostly too high, most of all in the magnets Fe and FeSn, at 1.7 and 2.6 times the measured."}, "notes": ["BoltzTraP2 interpolated the bands from 900 irreducible k-points. The sums over the Fermi surface are at 300 K, without spin–orbit coupling. The plasma frequency is Drude's, unscreened. All electrons are taken to have one mean free path λ, which isn't calculated. Correlations that make electrons heavier are left out.", "These are the figures of the magnetic order that is given, and can change much with that order.", "The remaining notes are on the crystal's structure and ground state.", "r²SCAN can give a metal moments that are too large, or that the real one lacks, and can choose the wrong order."], "caution": "The crystal's structure or ground state is in some doubt; see the notes after the results.", "values": {"plasma_frequency_eV": 1.37, "rms_fermi_velocity_1e5_m_per_s": 2.16, "resistivity_times_mean_free_path_1e-16_ohm_m2": 60.6, "lowest_plasma_frequency_eV": 0.92, "highest_plasma_frequency_eV": 1.57, "resistivity_times_mean_free_path_along_best_axis_1e-16_ohm_m2": 48.4, "resistivity_times_mean_free_path_along_worst_axis_1e-16_ohm_m2": 120, "spin_polarisation_of_current_percent": -11}, "structure": {"cell": {"a": 3.887, "b": 10.575, "c": 6.627}, "sites": [["Zr", "2a", 0, 0.1102, 0], ["Ti", "2a", 0, 0.2229, 0.4816], ["Ti", "2b", 0.5, 0.4635, 0.5004], ["Sb", "2a", 0, 0.3882, 0.7957], ["Sb", "2b", 0.5, 0.0733, 0.6679], ["Sb", "2b", 0.5, 0.2868, 0.1919]], "relaxed_in": "r²SCAN", "starting_structure": "a calculated one from the Alexandria database"}, "ground_state": {"method": "r²SCAN", "program": "dft", "energy_above_hull_meV_per_atom": 63, "magnetic_order": "ferromagnetic", "kind_of_order_is_decided_in_this_method": false}, "notes_on_the_results": {"notes": ["The plasma frequency is 1.57 eV along a, 1.53 along c and 0.92 along b, with a root mean square of 1.37.", "The resistivity times λ is 48.4 × 10⁻¹⁶ Ω m² along a, 48.8 along c and 120 along b, with a harmonic mean of 60.6.", "The mean plasma frequency is 0.91 eV for the majority spin and 1.02 eV for the minority spin, which add in squares. In these sums the two spins have 0.14 and 0.21 states per eV and atom, with root-mean-square velocities of 2.29 and 2.07 × 10⁵ m/s. With one relaxation time, the current's spin polarisation is 11%, in favour of the minority spin.", "The remaining notes are on the crystal's structure and ground state.", "The magnetic order is undecided, since the lowest states are too close to rank with confidence."]}, "run_times": {"this_property": ["r²SCAN single point with band energies, 8 runs (12 atoms, 336 k-points, spin-polarised): from 51 s (bands at 147 k-points) to 2.9 min (bands at 450 k-points) on 16 vCPUs, summing to 12 min.", "BoltzTraP2, band interpolation and Boltzmann transport, 4 runs (12 atoms, 13 bands): from 3 s (60 irreducible k-points) to 6 s (900 irreducible k-points) on 4 vCPUs, summing to 15 s.", "Together these used 3.3 vCPU-hours."]}}